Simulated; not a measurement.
{"formula": "Y2Pd6B", "space_group": "R-3m", "property": "relaxed structure and formation energy", "method": {"name": "r²SCAN", "program": "dft", "known_error": "On alloys and other crystals with few anions or none in our tests, it missed measured formation enthalpies by 0.05 eV per atom and volumes by 1.5% on average. Its competing phases and elements may have used any of our builds. Put on one zero, their energies agreed within 0.13 meV per atom in nine of ten, but about one magnetic run in fifty ended in another state."}, "notes": ["A learned potential took the relaxation's first steps, and DFT finished it. No distortion of lower symmetry was looked for, except any that an order of spins or orbitals brings, so the crystal may be unstable against one.", "The hull is built from a list of measured and predicted phases of these elements, in the same method. Most of those were relaxed by a learned potential and then loosely by DFT, which in a few left the potential's cell as it was.", "In our tests the cohesive energies of 22 transition metals missed by 0.4 eV per atom on average, and a compound carries its elements' errors in proportion.", "The states at the Fermi level are averaged over about 0.1 eV."], "structure": {"cell": {"a": 5.794, "c": 15.027}, "sites": [["Y", "6c", 0, 0, 0.2534], ["Pd", "18h", 0.1646, 0.8354, 0.5791], ["B", "3a", 0, 0, 0]], "relaxed_in": "r²SCAN", "before_relaxation": {"source": "a calculated one from the Alexandria database", "space_group": "R-3m", "cell": {"a": 5.846, "c": 15.146}, "sites": [["Y", "6c", 0, 0, 0.2536], ["Pd", "18h", 0.165, 0.835, 0.5792], ["B", "3a", 0, 0, 0]]}}, "values": {"formation_energy_eV_per_atom": -0.849, "energy_above_hull_meV_per_atom": 0, "cohesive_energy_eV_per_atom": 5.19, "band_gap_eV": 0.0, "states_at_fermi_level_per_eV_per_atom": 0.26, "unenhanced_sommerfeld_coefficient_mJ_per_K2_per_mol_of_atoms": 0.62, "density_g_per_cm3": 9.43, "volume_Å3_per_atom": 16.18, "magnetic_order": "none", "dimensions_of_bonding": 3, "is_polar": false, "nearest_neighbours_Å": {"Pd–B": 2.14, "Y–Pd": 2.9}, "neighbours": {"Y": "12 Pd (6 at 2.90 and 6 at 3.01 Å) [cuboctahedron]", "Pd": "1 B at 2.14 Å, 6 Pd (2 at 2.86, 2 at 2.90 and 2 at 2.93 Å) and 4 Y (2 at 2.90 and 2 at 3.01 Å)", "B": "6 Pd at 2.14 Å [BPd₆ octahedron, angles 86 to 94°]"}, "lowest_mixture_of_other_formulas": [{"formula": "YPd3", "space_group": "Pm-3m", "share_of_atoms": 0.808, "formation_energy_eV_per_atom": -0.883, "structure_is_from": "the Materials Project"}, {"formula": "YB4", "space_group": "P4/mbm", "share_of_atoms": 0.101, "formation_energy_eV_per_atom": -0.66, "structure_is_from": "the Materials Project"}, {"formula": "Pd2B", "space_group": "Pnnm", "share_of_atoms": 0.091, "formation_energy_eV_per_atom": -0.277, "structure_is_from": "the Materials Project"}], "energy_above_that_mixture_meV_per_atom": -44}, "notes_on_the_results": {"notes": ["The formation energy is relative to hcp Y (ferromagnetic in r²SCAN, unlike the real metal; the moments lower that metal by about 40 meV per Y atom), fcc Pd (ferromagnetic in r²SCAN, unlike the real metal; the moments lower that metal by about 10 meV per Pd atom) and α-rhombohedral B.", "No other structure of this formula was found to lie lower.", "No lower state came from starting with parallel spins."]}, "run_times": {"relaxation_and_ground_state": ["The learned potential PET-MAD, first guess at the structure, which DFT may not use (9 atoms): 18 s on 4 vCPUs (AMD EPYC).", "r²SCAN single point, 5 runs (9 atoms): from 4 s (6×6×6 k-mesh, light settings) to 13 s (6×6×6 k-mesh, spin-polarised, light settings) on 4 vCPUs (AMD EPYC), summing to 44 s.", "r²SCAN relaxation, 2 runs (9 atoms): 10 s (320 k-points, 7 steps) and 10 s (9×9×9 k-mesh, 4 steps) on 16 vCPUs (AMD EPYC).", "r²SCAN single point with band energies (9 atoms, 7×7×7 k-mesh, bands at 189 k-points): 14 s on 16 vCPUs (AMD EPYC).", "Together these used 13 vCPU-minutes."]}}